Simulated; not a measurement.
{"formula": "LiBa4Ga5Se12", "space_group": "P-42_1c", "property": "the gap in a hybrid whose share of exact exchange follows the crystal's screening", "method": {"name": "a dielectric-dependent hybrid, starting from the crystal as relaxed in r²SCAN+rVV10", "program": "dft", "run_in": "DD-r²SCANH with spin–orbit coupling", "in_general": "DD-r²SCANH is r²SCAN with a share 1/ε∞ of exact exchange at every range. Elements beyond Ni bring spin–orbit coupling, except beside some lanthanides. Zero-point motion, narrowing wide gaps by up to 1 eV, is omitted. Allowing for both, over 39 solids (Riemelmoser et al., 2026, Nat. Commun. 17, 8323) its mean error was 0.1 eV for gaps under 4.5 eV and 0.4 above. HSE06 rivals it only below 2 eV. The DFT code gives the permittivity and the levels, and our own scripts find the band edges among them.", "caveats": ["This hybrid has no fitted number, but its authors chose r²SCAN as its base by agreement with measured band gaps, and this crystal may have been among those compared."]}, "values": {"band_gap_by_DD-r²SCANH_in_eV": 3.35, "excess_of_the_least_direct_gap_over_the_band_gap_by_DD-r²SCANH_in_eV": 0, "electronic_permittivity_by_r²SCAN": 5.72}, "structure": {"cell": {"a": 13.612, "c": 6.525}, "sites": [["Li", "2a", 0, 0, 0], ["Ba", "8e", 0.0209, 0.3062, 0.0498], ["Ga", "2b", 0, 0, 0.5], ["Ga", "8e", 0.1431, 0.7557, 0.5527], ["Se", "8e", 0.0136, 0.6418, 0.5485], ["Se", "8e", 0.095, 0.9032, 0.7355], ["Se", "8e", 0.197, 0.7938, 0.2099]], "relaxed_in": "r²SCAN+rVV10", "starting_structure": "a measured one from the Crystallography Open Database"}, "notes_on_the_results": {"notes": ["The DFT code calculated the crystal as relaxed in r²SCAN+rVV10, with no atom moved, in the dielectric-dependent hybrid DD-r²SCANH, which here is r²SCAN with 17.5% exact exchange at every range.", "That share is the inverse of the electronic permittivity, which by perturbation theory in r²SCAN is 5.72, the mean of the principal values 5.68, 5.68 and 5.81.", "Band gap in DD-r²SCANH, with spin–orbit coupling: 3.35 eV, direct, at Γ. Without the coupling the band gap is 3.48 eV."]}, "run_times": {"this_calculation": ["r²SCAN DFPT permittivity and Born charges with their ground state (44 atoms, 12 k-points, further k-points of its own for the field's response): 1.8 min on 16 vCPUs (AMD EPYC).", "r²SCAN-based global hybrid single point with band energies (44 atoms, 4 k-points, bands at 6 k-points): 7.5 min on 32 vCPUs (AMD EPYC).", "r²SCAN+SOC single point with band energies (44 atoms, 6 k-points, with a search for the band edges over many further k-points): 1.8 min on 16 vCPUs (AMD EPYC).", "r²SCAN-based global hybrid+SOC single point (44 atoms, 4 k-points): 34 min on 32 vCPUs (AMD EPYC).", "Together these used 23 vCPU-hours."]}}